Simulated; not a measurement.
{"formula": "ScHf2Ir3", "space_group": "P4/mmm", "property": "orbital make-up of the electronic states", "method": {"name": "r²SCAN, with Löwdin's projections of the states", "program": "our DFT code", "known_error": "In our tests on 61 crystals, our DFT code and VASP agreed within 0.05 eV on a centre and 1 point on a share nine times in ten, but another choice of orbitals often changes a share by 10 to 60% of itself, and typically moves a centre by 0.1 eV, or by 0.3 for an early metal's d and 0.7 for a metal's p."}, "notes": ["Our DFT code projects the states on free atoms' orbitals, made orthogonal by Löwdin's method, and our own script averages over energy, so counts and shares are approximate.", "A shell's centre is the mean energy of the middle 80% of its filled states, over all its element's atoms, and its marks are the means around their 10% and 90% points. Its count includes its share of the bonds, so a formally empty shell has one too.", "Energies are from the Fermi level, and states are counted down to −12 eV, or −17 for Sc 3d and Hf 5d. A shell may have gaps between its marks, so its centre is a mean and needn't be a level. Weight in a distant band can pull a mark far out, and the centre too.", "Densities of states are of both spins, and are converged to about 5%, except beside narrow peaks and in dips. Those at the Fermi level are averaged over about 0.1 eV, so beside a steep edge they take in its tail.", "The rest of the states lies in shells that aren't named, such as most elements' outer s, or in no orbital, as between the atoms. Most metals' empty p shells aren't projected on, so their neighbours' counts and shares take in part of that weight.", "The d shell of Sc is wide enough to take in part of the neighbours' states, so its weight in the filled states and at the Fermi level can be too high.", "These states are calculated without spin–orbit coupling, which would split Hf 5d and Ir 5d."], "structure": {"cell": {"a": 3.109, "c": 10.623}, "sites": [["Sc", "1a", 0, 0, 0], ["Hf", "2g", 0, 0, 0.3296], ["Ir", "1d", 0.5, 0.5, 0.5], ["Ir", "2h", 0.5, 0.5, 0.1676]], "relaxed_in": "r²SCAN", "starting_structure": "a calculated one from the Alexandria database"}, "values": {"filled_shells": {"Sc 3d": {"electrons_per_atom": 1.8, "centre_eV": -3.12, "lower_mark_eV": -5.3, "upper_mark_eV": -0.9}, "Hf 5d": {"electrons_per_atom": 3.0, "centre_eV": -3.74, "lower_mark_eV": -5.8, "upper_mark_eV": -0.9}, "Ir 5d": {"electrons_per_atom": 8.0, "centre_eV": -3.56, "lower_mark_eV": -5.2, "upper_mark_eV": -2.0}}, "states_at_the_fermi_level_per_eV_per_atom": 0.53, "mean_states_per_eV_per_atom_in_ranges_from_the_fermi_level": {"−1.5 to 0 eV": 0.34, "−0.3 to 0 eV": 0.41, "0 to 0.3 eV": 0.63, "0 to 1.5 eV": 0.97}, "shares_at_the_fermi_level_percent": {"Hf 5d": 42, "Ir 5d": 33, "Sc 3d": 9, "the rest": 16}, "states_at_the_fermi_level_per_eV_per_atom_of_its_element": {"Sc 3d": 0.29, "Hf 5d": 0.68, "Ir 5d": 0.35}}, "ground_state": {"method": "r²SCAN", "program": "our DFT code", "energy_above_hull_meV_per_atom": 54, "magnetic_order": "none"}, "notes_on_the_results": {"notes": ["Within 1.5 eV of the Fermi level the density of states, per eV and atom and averaged over about 0.1 eV, is highest (1.22) at +1.25 eV. Within 1.5 eV of the Fermi level it is lowest (0.27) at −1.45 eV."]}, "run_times": {"this_property": ["Our DFT code, r²SCAN single point with density of states (6 atoms, 484 k-points, 3,087-point k-mesh for the density of states): 60 s on 4 vCPUs (Intel Xeon)."]}}